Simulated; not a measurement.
{"formula": "K3Ag2NiCl9", "space_group": "P-3m1", "property": "magnetic ground state among collinear orders", "method": {"name": "r²SCAN+U+rVV10 (U = 2.4 eV on Ni)", "program": "dft", "known_error": "On oxides and halides with a U in our tests, it told rightly whether a magnet has a net moment or is an antiferromagnet in 158 of 184, missed measured ordered moments by 0.3 μB on average, and gave an order to 10 of 11 that really have none. Its competing phases and elements may have used any of our builds. Put on one zero, their energies agreed within 0.13 meV per atom in nine of ten, but about one magnetic run in fifty ended in another state."}, "notes": ["The moments are spins alone, and a site's is that within a sphere whose radius is about 0.4 of its atom's shortest bond."], "caution": "Some of these results are doubtful; see the notes after them.", "structure": {"cell": {"a": 6.994, "c": 8.594}, "sites": [["K", "1a", 0, 0, 0], ["K", "2d", "1/3", "2/3", 0.3397], ["Ag", "2d", "1/3", "2/3", 0.8284], ["Ni", "1b", 0, 0, 0.5], ["Cl", "3e", 0.5, 0, 0], ["Cl", "6i", 0.1599, 0.8401, 0.66]], "relaxed_in": "r²SCAN+U+rVV10 (U = 2.4 eV on Ni)", "starting_structure": "a calculated one from the Alexandria database"}, "values": {"magnetic_order": "antiferromagnetic", "kind_of_order_is_decided_in_this_method": true, "net_moment_μB_per_formula_unit": 0.0, "site_moments_μB": {"Ag": [0.1, -0.1], "Ni": [1.56, -1.56]}, "list_of_orders": [{"order": "the ground state's order (spins opposed in none of the Ni–Ni pairs at 6.99 Å and all at 8.59 Å)", "energy_meV_per_magnetic_atom": -36}, {"order": "spins opposed in 2/3 of the Ni–Ni pairs at 6.99 Å and none at 8.59 Å", "energy_meV_per_magnetic_atom": -10.9}, {"order": "parallel spins", "energy_meV_per_magnetic_atom": 0}, {"order": "spins opposed in 2/3 of the Ni–Ni pairs at 6.99 Å and all at 8.59 Å", "energy_meV_per_magnetic_atom": 5.2}]}, "ground_state": {"method": "r²SCAN+U+rVV10", "program": "dft", "energy_above_hull_meV_per_atom": 35}, "notes_on_the_results": {"notes": ["By their coarse meshes of k-points, the list's energies can be several meV off.", "Spins are parallel out to 6.99 Å, and opposed in all of the Ni–Ni pairs at 8.59 Å and in all at 11.08 Å. The spins form alternating (001) layers, 8.6 Å apart. With its spins parallel, the net moment is 1.18 μB per formula unit, which counts the spin outside the spheres too.", "This is the lowest state found from 11 collinear starts. The list's distances and energies, per Ni, are from rougher runs with fewer k-points, on the structure relaxed from parallel spins. With the full k-points, and relaxed only where that promised a gain, this state lies 30 meV per Ni below parallel spins. Relaxing this order promised next to no gain, so its structure is the one to which the parallel start relaxed. The list leaves out the state without moments, which lies at +943.", "The electrons with a U may settle in several states, and this is the lowest that a search found in this cell.", "The ground state's Fermi level lies about 0.5 eV below a gap of about 1.6 eV, with 4 holes between them for every 30 atoms.", "The crystal comes out as a metal with its U, which suits insulators: a U favours moments, and an order of charges or orbitals that would open a gap can be missed."]}}